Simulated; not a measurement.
{"formula": "Sr6ZnGa", "space_group": "I4/mmm", "property": "Bader charges", "method": {"name": "r²SCAN, with Bader's analysis of the density", "program": "our DFT code", "known_error": "In our tests on over 100 crystals, our DFT code's and VASP's mean charges of an element differed by 0.01 e in the median, and by about 0.3 e at most, in perchlorates, where our DFT code's match a calculation with all the electrons."}, "notes": ["Sites are numbered by element in the order of the structure's list, and are given only where an element's atoms differ by 0.05 e or more.", "A Bader charge is not an oxidation state: in a salt it's usually smaller, and in an alloy it also counts how the atoms share the space.", "Our own script averages the atoms' charges, and gives any maximum of the density on a bond between two like atoms of a non-metal or metalloid to those atoms.", "Electrons between the atoms, as in an electride, count as an atom's unless the density has a maximum there."], "structure": {"cell": {"a": 5.659, "c": 20.91}, "sites": [["Sr", "4e", 0, 0, 0.2513], ["Sr", "8g", 0, 0.5, 0.0882], ["Zn", "2a", 0, 0, 0], ["Ga", "2b", 0, 0, 0.5]], "relaxed_in": "r²SCAN", "starting_structure": "a calculated one from the Alexandria database"}, "values": {"mean_charges_e": {"Sr": 0.65, "Zn": -1.73, "Ga": -2.14}, "charges_of_unlike_sites_e": {"Sr1": -0.19, "Sr2": 1.06}, "mean_basin_volumes_Å3": {"Sr": 38.7, "Zn": 49.1, "Ga": 53.4}}, "ground_state": {"method": "r²SCAN", "program": "our DFT code", "energy_above_hull_meV_per_atom": 26, "magnetic_order": "none"}, "run_times": {"this_property": ["Our DFT code, r²SCAN single point with Bader charges (8 atoms, 288 k-points): 24 s on 4 vCPUs (AMD EPYC)."]}}